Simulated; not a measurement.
{"formula": "Rb2NaRhCl6", "space_group": "P-3m1", "property": "relaxed structure and formation energy", "method": {"name": "r²SCAN+rVV10", "program": "dft"}, "notes": ["A learned potential took the relaxation's first steps, and DFT finished it. No distortion of lower symmetry was looked for, except any that an order of spins or orbitals brings, so the crystal may be unstable against one.", "The hull is built from a list of measured and predicted phases of these elements, in the same method. Most of those were relaxed by a learned potential and then loosely by DFT, which in a few left the potential's cell as it was.", "In our tests the cohesive energies of 22 transition metals missed by 0.4 eV per atom on average, and a compound carries its elements' errors in proportion.", "The formation energy is relative to bcc Rb, bcc Na, fcc Rh and Cl₂ molecules.", "Our list of phases has no other structure of this formula, so none was compared.", "In our tests on compounds of Rh, Ir, Pd, Pt or Au with oxygen or a halogen, the gap in r²SCAN+rVV10 was typically 30 to 50% narrower than HSE06's, which may itself be too wide."], "values": {"formation_energy_eV_per_atom": -1.759, "energy_above_hull_meV_per_atom": 5, "cohesive_energy_eV_per_atom": 3.41, "band_gap_eV": 2.03, "gap_is_direct": false, "least_direct_gap_eV": 2.08, "density_g_per_cm3": 3.16, "volume_Å3_per_atom": 26.78, "magnetic_order": "none", "dimensions_of_bonding": 3, "is_polar": false, "nearest_neighbours_Å": {"Rh–Cl": 2.36, "Na–Cl": 2.68, "Rb–Cl": 3.38}, "neighbours": {"Rb": "9 Cl (3 at 3.38 and 6 at 3.47 Å)", "Na": "6 Cl at 2.68 Å [NaCl₆ octahedron, angles 77 to 103°]", "Rh": "6 Cl at 2.36 Å [RhCl₆ octahedron]", "Cl": "1 Rh at 2.36 Å, 1 Na at 2.68 Å and 3 Rb (1 at 3.38 and 2 at 3.47 Å)"}, "shortest_distances_of_other_pairs_Å": {"Na–Rh": 3.21}, "lowest_mixture_of_other_formulas": [{"formula": "Rb3Rh2Cl9", "space_group": "P6_3/mmc", "share_of_atoms": 0.467, "formation_energy_eV_per_atom": -1.576, "structure_is_by_analogy": true}, {"formula": "Rb3RhCl6", "space_group": "P2_1/c", "share_of_atoms": 0.333, "formation_energy_eV_per_atom": -1.797, "structure_is_by_analogy": true}, {"formula": "NaCl", "space_group": "Fm-3m", "share_of_atoms": 0.2, "formation_energy_eV_per_atom": -2.147, "structure_is_from": "the Materials Project"}], "energy_above_that_mixture_meV_per_atom": 5}, "structure": {"cell": {"a": 6.935, "c": 6.428}, "sites": [["Rb", "2d", "1/3", "2/3", 0.2949], ["Na", "1a", 0, 0, 0], ["Rh", "1b", 0, 0, 0.5], ["Cl", "6i", 0.1612, 0.8388, 0.7109]], "relaxed_in": "r²SCAN+rVV10", "before_relaxation": {"source": "a calculated one, made by putting other elements into a structure from the Materials Project or the Crystallography Open Database and relaxing it with the learned potential PET-OMat", "space_group": "P-3m1", "cell": {"a": 7.237, "c": 6.718}, "sites": [["Rb", "2d", "1/3", "2/3", 0.3241], ["Na", "1a", 0, 0, 0], ["Rh", "1b", 0, 0, 0.5], ["Cl", "6i", 0.1544, 0.8456, 0.7054]]}}, "notes_on_the_results": {"notes": ["Through its 6 Cl, Na shares faces with 2 Rh. Through its 6 Cl, Rh shares faces with 2 Na. That count leaves out Rb.", "The relaxed crystal is itself among the listed phases, one built by analogy with a form of Rb₂LiRhCl₆.", "No moments survive from a start with parallel spins.", "The band gap is indirect, from M to L. The least direct gap lies at M."], "on_the_method": {"known_error": "On compounds with a large volume per atom in our tests, it missed measured formation enthalpies by 0.06 eV per atom and volumes by 1.7% on average. Its competing phases and elements may have used any of our builds. Put on one zero, their energies agreed within 0.13 meV per atom in nine of ten, but about one magnetic run in fifty ended in another state."}}, "run_times": {"relaxation_and_ground_state": ["The learned potential PET-MAD, first guess at the structure, which DFT may not use (10 atoms): 12 s on 4 vCPUs (Intel Xeon).", "r²SCAN+rVV10 single point, 2 runs (10 atoms): 11 s (162 k-points) and 12 s (48 k-points, spin-polarised) on 4 vCPUs (AMD EPYC).", "r²SCAN+rVV10 relaxation (10 atoms, 48 k-points, 5 steps): 15 s on 4 vCPUs (AMD EPYC).", "r²SCAN+rVV10 single point with band energies, 2 runs (10 atoms, 48 k-points): 12 s (bands at 21 k-points) and 15 s (bands at 41 k-points) on 4 vCPUs (AMD EPYC).", "Together these used 5.1 vCPU-minutes."]}}